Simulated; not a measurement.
{"formula": "ScBe5", "space_group": "P6/mmm", "property": "orbital make-up of the electronic states", "method": {"name": "r²SCAN, with Löwdin's projections of the states", "program": "our DFT code", "known_error": "In our tests on 61 crystals, our DFT code and VASP agreed within 0.05 eV on a centre and 1 point on a share nine times in ten, but another choice of orbitals often changes a share by 10 to 60% of itself, and typically moves a centre by 0.1 eV, or by 0.3 for an early metal's d and 0.7 for a metal's p."}, "notes": ["Our DFT code projects the states on free atoms' orbitals, made orthogonal by Löwdin's method, and our own script averages over energy, so counts and shares are approximate.", "A shell's centre is the mean energy of the middle 80% of its filled states, over all its element's atoms, and its marks are the means around their 10% and 90% points. Its count includes its share of the bonds, so a formally empty shell has one too.", "Energies are from the Fermi level, and states are counted down to −17 eV. A shell may have gaps between its marks, so its centre is a mean and needn't be a level. Weight in a distant band can pull a mark far out, and the centre too.", "Densities of states are of both spins, and are converged to about 5%, except beside narrow peaks and in dips. Those at the Fermi level are averaged over about 0.1 eV, so beside a steep edge they take in its tail.", "The d shell of Sc is wide enough to take in part of the neighbours' states, so its weight in the filled states and at the Fermi level can be too high."], "caution": "Some of these results are doubtful; see the notes after them.", "structure": {"cell": {"a": 4.533, "c": 3.508}, "sites": [["Sc", "1a", 0, 0, 0], ["Be", "2c", "1/3", "2/3", 0], ["Be", "3g", 0.5, 0, 0.5]], "relaxed_in": "r²SCAN", "starting_structure": "a calculated one from the Materials Project"}, "values": {"filled_shells": {"Sc 3d": {"electrons_per_atom": 1.7, "centre_eV": -1.74, "lower_mark_eV": -5.1, "upper_mark_eV": -0.3}}, "states_at_the_fermi_level_per_eV_per_atom": 0.24, "mean_states_per_eV_per_atom_in_ranges_from_the_fermi_level": {"−1.5 to 0 eV": 0.38, "−0.3 to 0 eV": 0.26, "0 to 0.3 eV": 0.24, "0 to 1.5 eV": 0.23}, "shares_at_the_fermi_level_percent": {"Sc 3d": 38, "the rest": 62}, "states_at_the_fermi_level_per_eV_per_atom_of_its_element": {"Sc 3d": 0.54}}, "ground_state": {"method": "r²SCAN", "program": "our DFT code", "energy_above_hull_meV_per_atom": 0, "magnetic_order": "none"}, "notes_on_the_results": {"notes": ["Within 1.5 eV of the Fermi level the density of states, per eV and atom and averaged over about 0.1 eV, is highest (0.54) at −1.05 eV. Within 1.5 eV of the Fermi level it is lowest (0.18) at +1.00 eV.", "The rest of the states lies in shells that aren't named, such as most elements' outer s, or in no orbital, as between the atoms. At the Fermi level it is so large that the named shells are a poor description. Most metals' empty p shells aren't projected on, so their neighbours' counts and shares take in part of that weight."]}, "run_times": {"this_property": ["Our DFT code, r²SCAN single point with density of states (6 atoms, 810 k-points, 5,491-point k-mesh for the density of states): 11 s on 4 vCPUs (AMD EPYC)."]}}